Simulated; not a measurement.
{"formula": "CsBSe3", "space_group": "Cc", "property": "effective masses", "method": {"name": "r²SCAN+rVV10 without spin–orbit coupling or phonons, as the bare bands' conductivity masses, averaged over each edge's carriers at 300 K", "program": "The DFT code and BoltzTraP2 26.3.1", "known_error": "In our tests against HSE06 with spin–orbit coupling, r²SCAN's mean masses were 8% off for the electrons of 12 semiconductors and 13% off for the holes of nine, which were mostly too light."}, "notes": ["A carrier's mass is the harmonic mean over directions.", "The distance to the next band is the least at one k-point, among the states within 0.1 eV of the edge.", "Coordinates of k are in the reciprocal axes of the conventional cell.", "The remaining notes are on the crystal's structure and ground state.", "The gap in r²SCAN+rVV10 is typically 20 to 30% too narrow, by our tests."], "structure": {"cell": {"a": 7.68, "b": 12.791, "c": 6.173, "beta": 110}, "sites": [["Cs", "4a", 0, 0.1703, 0], ["B", "4a", 0.0524, 0.4807, 0.616], ["Se", "4a", 0.2083, 0.444, 0.9482], ["Se", "4a", 0.3165, 0.0693, 0.5933], ["Se", "4a", 0.4606, 0.1569, 0.9491]], "relaxed_in": "r²SCAN+rVV10", "starting_structure": "a calculated one from the Alexandria database"}, "values": {"electron_mass_mₑ": 1.9, "electron_masses_by_direction_mₑ": {"at 7° from c": 1.1, "at 7° from the normal to the bc plane": 2.5, "along b": 3.1}, "electron_density_of_states_mass_mₑ": 2.8, "effective_density_of_conduction_states_at_300_K_per_cm3": 1.2e+20, "conduction_bottom_at": "near k = (0.14, 0, 0.35)", "distance_to_the_next_conduction_band_eV": 0.0, "hole_mass_mₑ": 1.4, "hole_masses_by_direction_mₑ": {"at 8° from a": 1.1, "along b": 1.2, "at 8° from the normal to the ab plane": 2.4}, "hole_density_of_states_mass_mₑ": 2.0, "effective_density_of_valence_states_at_300_K_per_cm3": 7.1e+19, "valence_top_at": "near k = (0.06, 0, −0.16)", "distance_to_the_next_valence_band_eV": 0.08}, "ground_state": {"method": "r²SCAN+rVV10", "program": "dft", "energy_above_hull_meV_per_atom": 6, "magnetic_order": "none"}, "notes_on_the_results": {"notes": ["The remaining notes are on the crystal's structure and ground state.", "The crystal lies 6 meV per atom above another structure of this formula, a measured one (COD 1511083) in space group P2_1/c."]}, "run_times": {"this_property": ["r²SCAN+rVV10 single point with band energies, 5 runs (10 atoms, 30 k-points): from 10 s (bands at 64 k-points) to 47 s (bands at 320 k-points) on 16 vCPUs (Intel Xeon), summing to 2.5 min.", "r²SCAN+rVV10 single point with band energies, 2 runs (10 atoms, 30 k-points): 17 s (bands at 2 k-points) and 29 s (bands at 19 k-points) on 4 vCPUs (Intel Xeon).", "BoltzTraP2, band interpolation and Boltzmann transport (10 atoms, 4 bands, 580 irreducible k-points): 17 s on 4 vCPUs (AMD EPYC).", "Together these used 45 vCPU-minutes."]}}